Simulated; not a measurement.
{"formula": "Rb4La3NpSe8", "space_group": "R-3m", "property": "band gap", "method": {"name": "HSE06, without phonons or spin–orbit coupling", "program": "dft", "known_error": "We have no test on such magnets, and in our tests on four magnetic dioxides of actinides HSE06 missed the measured gap by 0.3 eV on average."}, "notes": ["Whether the gap is direct is left open, since the calculated cell is nearly 4 copies of a smaller one, whose bands it folds together.", "Spin–orbit coupling, which is left out, splits a partly filled f shell, and may change this gap markedly.", "The remaining notes are on the crystal's structure and ground state.", "A partly filled 5f shell has several states in r²SCAN, and a calculation can end in one that is up to 0.1 eV per atom above the lowest, with another gap and another ranking of the magnetic orders.", "The ground state's moments on neptunium are the spins alone, without the orbital moments that spin–orbit coupling brings. The real moments on neptunium, and their order, may be quite different, or they may vanish.", "r²SCAN puts the filled 5f levels of neptunium too high and the empty ones too low, so the real gap may be much wider than r²SCAN's.", "r²SCAN+rVV10 can choose the wrong magnetic order, or give one to a crystal that really has none."], "caution": "The crystal's structure or ground state is in some doubt; see the notes after the results.", "structure": {"cell": {"a": 8.83, "c": 23.628}, "sites": [["Rb", "3a", 0, 0, 0], ["Rb", "9e", 0.5, 0, 0], ["La", "9d", 0.5, 0, 0.5], ["Np", "3b", 0, 0, 0.5], ["Se", "6c", 0, 0, 0.2353], ["Se", "18h", 0.1643, 0.8357, 0.5677]], "relaxed_in": "r²SCAN+rVV10", "starting_structure": "a calculated one from the Alexandria database"}, "values": {"band_gap_eV": 2.07, "gap_type": null, "least_direct_gap_eV": null, "band_gap_with_spin_orbit_eV": null}, "ground_state": {"method": "r²SCAN+rVV10", "program": "dft", "energy_above_hull_meV_per_atom": 1, "band_gap_eV": 1.25, "band_gap_with_spin_orbit_eV": 1.01, "magnetic_order": "ferromagnetic", "kind_of_order_is_decided_in_this_method": false}, "notes_on_the_results": {"notes": ["HSE06 with spin–orbit coupling isn't set up here for magnets. The change that the coupling makes in r²SCAN+rVV10 would leave a gap of 1.83 eV, but what it does to this partly filled shell there needn't hold in HSE06.", "The remaining notes are on the crystal's structure and ground state.", "The magnetic order is undecided, since the lowest states are too close to rank with confidence.", "The gap depends on the order: in r²SCAN+rVV10 and on the same k-points, another state, with opposed spins and no net moment, has a gap that is 0.09 eV wider."]}, "run_times": {"this_property": ["HSE06 single point with band energies (16 atoms, 16 k-points, bands at 2 k-points, spin-polarised): 6.2 min on 16 vCPUs (Intel Xeon).", "HSE06 single point with band energies (16 atoms, 16 k-points, bands at 2 k-points, spin-polarised): 3.9 min on 32 vCPUs (Intel Xeon).", "PBEsol+U single point, 2 runs (16 atoms, 9 k-points, spin-polarised): 22 to 49 s each on 4 vCPUs (Intel Xeon).", "PBEsol+U search for the lowest filling of the orbitals (16 atoms, 9 k-points, spin-polarised, light settings): 48 s on 4 vCPUs (Intel Xeon).", "Together these used 3.9 vCPU-hours."]}}